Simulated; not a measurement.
{"formula": "BaAlH4I", "space_group": "C2/m", "property": "effective masses", "method": {"name": "r²SCAN without spin–orbit coupling or phonons, as the bare bands' conductivity masses, averaged over each edge's carriers at 300 K", "program": "The DFT code and BoltzTraP2 26.3.1", "known_error": "In our tests against HSE06 with spin–orbit coupling, r²SCAN's mean masses were 8% off for the electrons of 12 semiconductors and 13% off for the holes of nine, which were mostly too light."}, "notes": ["A carrier's mass is the harmonic mean over directions.", "The distance to the next band is the least at one k-point, among the states within 0.1 eV of the edge.", "Spin–orbit coupling on its heavy atoms can change the masses markedly.", "Coordinates of k are in the reciprocal axes of the conventional cell.", "The remaining notes are on the crystal's structure and ground state.", "The gap in r²SCAN is typically 20 to 30% too narrow, by our tests."], "values": {"electron_mass_mₑ": 0.66, "electron_masses_by_direction_mₑ": {"along b": 0.48, "at 8° from c": 0.49, "at 8° from the normal to the bc plane": 2.4}, "electron_density_of_states_mass_mₑ": 0.79, "effective_density_of_conduction_states_at_300_K_per_cm3": 1.8e+19, "conduction_bottom_at": "Γ", "distance_to_the_next_conduction_band_eV": 1.16, "hole_mass_mₑ": 1.5, "hole_masses_by_direction_mₑ": {"at 5° from [101]": 0.61, "along b": 5.2, "at 31° from [10−1]": 7.1}, "hole_density_of_states_mass_mₑ": 2.7, "effective_density_of_valence_states_at_300_K_per_cm3": 1.1e+20, "valence_top_at": "zone-boundary point k = (0, 0, 0.5)", "distance_to_the_next_valence_band_eV": 0.31}, "structure": {"cell": {"a": 12.991, "b": 6.585, "c": 6.629, "beta": 90.96}, "sites": [["Ba", "4i", 0.23, 0, 0.2768], ["Al", "4i", 0.0849, 0, 0.7239], ["H", "4i", 0.0371, 0, 0.3184], ["H", "4i", 0.1124, 0, 0.9606], ["H", "8j", 0.14, 0.1931, 0.6119], ["I", "4i", 0.3661, 0, 0.8143]], "relaxed_in": "r²SCAN", "starting_structure": "a calculated one from the Alexandria database"}, "ground_state": {"method": "r²SCAN", "program": "dft", "energy_above_hull_meV_per_atom": 28, "magnetic_order": "none"}, "run_times": {"this_property": ["r²SCAN single point with band energies, 5 runs (14 atoms, 36 k-points): from 8 s (bands at 58 k-points) to 15 s (bands at 320 k-points) on 16 vCPUs (Intel Xeon), summing to 59 s.", "r²SCAN single point with band energies (14 atoms, 36 k-points, bands at 5 k-points): 11 s on 4 vCPUs (Intel Xeon).", "BoltzTraP2, band interpolation and Boltzmann transport (14 atoms, 3 bands, 582 irreducible k-points): 17 s on 4 vCPUs (AMD EPYC).", "Together these used 18 vCPU-minutes."]}}